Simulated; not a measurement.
{"formula": "Mn2TaAl", "space_group": "Fm-3m", "property": "phonon-limited electrical resistivity", "method": {"name": "An attempt at harmonic phonons and their coupling to each spin's electrons by linear response in PBEsol, without spin–orbit coupling, and then at the Boltzmann equation with the spins held as they came out, whose result our own script scales to the converged plasma energies", "program": "dft"}, "notes": ["Magnons and disorder of the spins are left out. They add to the resistivity and mix the two spins' currents, the more so the nearer the ordering temperature is, which isn't calculated here. Spin–orbit coupling, which mixes the spins, is left out too, and may matter with Ta.", "These numbers are for spins that are held in order, which can itself make directions differ. If the real crystal orders only below 300 K, or not at all, then at 300 K its current isn't polarised, and any disordered moments may scatter more than the phonons do.", "It's in PBEsol since we don't run r²SCAN's linear response on magnets.", "The remaining notes are on the crystal's structure and ground state.", "The magnetic orders were compared without spin–orbit coupling, which is strong on Ta, and can change which is lowest.", "r²SCAN can give a metal moments that are too large, or that the real one lacks, and can choose the wrong order."], "caution": "Some of these results are doubtful; see the notes after them.", "values": {"resistivity_300K_microohm_cm": null}, "structure": {"cell": {"a": 6.145}, "sites": [["Mn", "8c", 0.25, 0.25, 0.25], ["Ta", "4a", 0, 0, 0], ["Al", "4b", 0.5, 0.5, 0.5]], "relaxed_in": "r²SCAN", "starting_structure": "a calculated one from the Materials Project"}, "ground_state": {"method": "r²SCAN", "program": "dft", "energy_above_hull_meV_per_atom": 24, "magnetic_order": "ferrimagnetic"}, "notes_on_the_results": {"notes": ["No value is given. PBEsol loses or turns 63% of its moments, so the response would be of another state than the ground state's. Either state may be the real one.", "The run's numbers follow all the same. They may be far off.", "The DFT code relaxed the crystal again in PBEsol, starting from the ground state's magnetic order, where its volume is 10.3% smaller. The moments within its atoms' spheres are 64% below the ground state's, and its net moment is 1.99 μB per formula unit, against the ground state's 4.58. Linear response gave its harmonic phonons and their coupling to each spin's electrons, on a mesh that stands for a supercell 13 Å wide.", "With the spins held as they came out, the Boltzmann equation gives a perfect crystal 37.4 μΩ cm from phonons at 300 K. The mean free path, weighted by the current, is 21.0 nm.", "Carriers, in PBEsol: those of the majority spin have a plasma energy of 0.22 eV and 0.010 states per eV per atom, with λ = 0.009 and λ_tr = 0.008. Those of the minority have a plasma energy of 3.02 eV and 0.72 states per eV per atom, with λ = 0.38 and λ_tr = 0.40. λ_tr counts each collision by how much it turns the current.", "By Ziman's formula, each spin's conductivity goes as its plasma energy squared over λ_tr. If only phonons scatter, and no collision flips a spin, the current's spin polarisation is then −59%. It isn't settled on the Fermi surface's mesh, so it isn't among the values.", "One spin has only small pockets, whose carriers have few states of that spin to scatter to. By Ziman's formula they carry 20% of the current and give 88% of the mean free path, and the other spin's own path is 2.81 nm. Such pockets depend much on the functional, and collisions that flip a spin would shorten their carriers' paths most. So the mean free path isn't among the values.", "By Drude's formula, the resistivity is scaled from the plasma energies on the Fermi surface's mesh to the converged ones. On half as many points along each axis of that mesh, it differs by 1%. For a spin that carries much of the current, the density of states on the mesh for the Fermi surface is 8% below the converged one, so λ is probably about as much too low. The phonons' own mesh wasn't refined. The phonons were calculated directly at none of the wavevectors that would double the primitive cell, so an instability there could be missed."], "on_the_method": {"known_error": "It leaves out magnons and disorder of the spins, and in our tests it gave 0.24 to 0.79 times the measured resistivities of seven magnets that are ordered at 300 K, and Fe's current a polarisation of 21%, against 77% measured in a film (arXiv:2412.20531). Those runs had passed the checks that this one failed."}}, "run_times": {"this_property": ["PBEsol single point (4 atoms, 6×6×6 k-mesh, spin-polarised): 5 s on 4 vCPUs (Intel Xeon).", "PBEsol relaxation, 2 runs (4 atoms, spin-polarised): 7 s (9×9×9 k-mesh, 5 steps) and 11 s (16×16×16 k-mesh, 2 steps) on 4 vCPUs (Intel Xeon).", "PBEsol DFPT electron–phonon coupling with its ground state and Boltzmann resistivity (4 atoms, 9×9×9 k-mesh, 3×3×3 q-mesh, 24×24×24 fine k- and q-mesh, spin-polarised): 7.9 min on 16 vCPUs (Intel Xeon).", "Together these used 2.1 vCPU-hours."]}}